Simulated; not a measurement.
{"formula": "NaSrPS4", "space_group": "P2_1/m", "property": "relaxed structure and formation energy", "method": {"name": "r²SCAN+rVV10", "program": "dft", "known_error": "On compounds with a large volume per atom in our tests, it missed measured formation enthalpies by 0.06 eV per atom and volumes by 1.7% on average. Its competing phases and elements may have used any of our builds. Put on one zero, their energies agreed within 0.13 meV per atom in nine of ten, but about one magnetic run in fifty ended in another state."}, "notes": ["A learned potential took the relaxation's first steps, and DFT finished it. No distortion of lower symmetry was looked for, except any that an order of spins or orbitals brings, so the crystal may be unstable against one.", "The hull is built from a list of measured and predicted phases of these elements, in the same method. Most of those were relaxed by a learned potential and then loosely by DFT, which in a few left the potential's cell as it was.", "A label such as S1 counts that element's sites, in the structure's order.", "The gap in r²SCAN+rVV10 is typically 20 to 30% too narrow, by our tests."], "values": {"formation_energy_eV_per_atom": -1.283, "energy_above_hull_meV_per_atom": 11, "cohesive_energy_eV_per_atom": 3.99, "band_gap_eV": 2.73, "gap_is_direct": false, "least_direct_gap_eV": 2.77, "density_g_per_cm3": 2.66, "volume_Å3_per_atom": 24.08, "magnetic_order": "none", "dimensions_of_bonding": 3, "is_polar": false, "nearest_neighbours_Å": {"P–S": 2.03, "Na–S": 2.92, "Sr–S": 2.97}, "neighbours": {"Na": "7 S (5 at 2.92 to 3.05 and 2 at 3.48 Å) [1 more S at 3.66 Å]", "Sr": "8 S at 2.97 to 3.38 Å [1 more S at 3.69 Å]", "P": "4 S (1 at 2.03, 2 at 2.05 and 1 at 2.06 Å)", "S1": "1 P at 2.03 Å, 1 Sr at 2.97 Å and 3 Na (1 at 3.05 and 2 at 3.48 Å)", "S2": "1 P at 2.06 Å and 3 Sr (1 at 3.01 and 2 at 3.38 Å)", "S3": "1 P at 2.05 Å, 2 Na at 2.92 and 2.97 Å and 2 Sr at 3.03 and 3.10 Å"}, "shortest_distances_of_other_pairs_Å": {"Sr–P": 3.47, "Na–P": 3.47}, "lowest_mixture_of_other_formulas": [{"formula": "Na6Sr3P4S16", "space_group": "R3m", "share_of_atoms": 0.691, "formation_energy_eV_per_atom": -1.231, "structure_is_by_analogy": true}, {"formula": "Sr3P2S8", "space_group": "R-3c", "share_of_atoms": 0.309, "formation_energy_eV_per_atom": -1.433, "structure_is_by_analogy": true}], "energy_above_that_mixture_meV_per_atom": 11}, "structure": {"cell": {"a": 6.536, "b": 6.539, "c": 8.176, "beta": 105.27}, "sites": [["Na", "2e", 0.2399, 0.25, 0.049], ["Sr", "2e", 0.2266, 0.25, 0.5478], ["P", "2e", 0.7882, 0.25, 0.7112], ["S", "2e", 0.5846, 0.25, 0.8599], ["S", "2e", 0.6429, 0.25, 0.4552], ["S", "4f", 0.0138, 0.5022, 0.2385]], "relaxed_in": "r²SCAN+rVV10", "before_relaxation": {"source": "a calculated one from the Alexandria database", "space_group": "P2_1/m", "cell": {"a": 6.667, "b": 6.628, "c": 8.447, "beta": 103.47}, "sites": [["Na", "2e", 0.2066, 0.25, 0.0355], ["Sr", "2e", 0.2308, 0.25, 0.5471], ["P", "2e", 0.7815, 0.25, 0.7052], ["S", "2e", 0.5771, 0.25, 0.8496], ["S", "2e", 0.6463, 0.25, 0.4599], ["S", "4f", 0.0228, 0.5045, 0.2478]]}}, "notes_on_the_results": {"notes": ["Through its 7 S, Na shares a face with 1 Sr, edges with 4 Na, 1 Sr and 3 P, and corners with 2 Na, 6 Sr and 1 P. Through its 8 S, Sr shares a face with 1 Na, edges with 1 Na, 4 Sr and 4 P, and corners with 6 Na and 2 Sr. Through its 4 S, P shares edges with 3 Na and 4 Sr, and a corner with 1 Na.", "The formation energy is relative to bcc Na, fcc Sr (ferromagnetic in r²SCAN+rVV10, unlike the real metal; the moments lower that metal by about 8 meV per Sr atom), black P (measured enthalpies usually start from red P or else from white P, which lies higher) and orthorhombic S₈.", "Another structure of this formula, one built by analogy with a form of TlSrPS₄, in space group P2_12_12_1, lies 8 meV per atom below the crystal. That structure has a formation energy of −1.291 eV per atom and 25.2 Å³ per atom, and is listed with 28 atoms in its primitive cell. On its own mesh of k-points, that structure's gap is 3.4 eV in r²SCAN+rVV10.", "No moments survive from a start with parallel spins.", "The band gap is indirect, from a point near k = (0.34, 0, 0.25) to the zone-boundary point k = (0.5, 0, 0). At their nearest, the two edges' k-points lie 0.22 Å⁻¹ apart. The least direct gap lies at the zone-boundary point k = (0.5, 0, 0). Here k is in the reciprocal axes of the conventional cell."]}, "run_times": {"relaxation_and_ground_state": ["The learned potential PET-MAD, first guess at the structure, which DFT may not use (14 atoms): 10 s on 4 vCPUs (Intel Xeon).", "r²SCAN+rVV10 single point (14 atoms, 30 k-points, spin-polarised): 16 s on 16 vCPUs (Intel Xeon).", "r²SCAN+rVV10 single point (14 atoms, 120 k-points): 18 s on 4 vCPUs (Intel Xeon 6975P-C).", "r²SCAN+rVV10 relaxation (14 atoms, 30 k-points, 7 steps): 13 s on 4 vCPUs (Intel Xeon 6975P-C).", "r²SCAN+rVV10 single point with band energies, 2 runs (14 atoms, 30 k-points): 20 s (bands at 31 k-points) and 36 s (bands at 77 k-points) on 4 vCPUs (Intel Xeon).", "r²SCAN+rVV10 single point with band energies (14 atoms, 30 k-points, bands at 10 k-points): 3 s on one H100 GPU.", "Together these used 11 vCPU-minutes and 3 s of an H100."]}}